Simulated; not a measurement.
{"formula": "Ta4Nb3W", "space_group": "Pmna", "property": "relaxed structure and formation energy", "method": {"name": "r²SCAN", "program": "dft", "known_error": "On alloys and other crystals with few anions or none in our tests, it missed measured formation enthalpies by 0.05 eV per atom and volumes by 1.5% on average. Its competing phases and elements may have used any of our builds. Put on one zero, their energies agreed within 0.13 meV per atom in nine of ten, but about one magnetic run in fifty ended in another state."}, "notes": ["A learned potential took the relaxation's first steps, and DFT finished it. No distortion of lower symmetry was looked for, except any that an order of spins or orbitals brings, so the crystal may be unstable against one.", "The values with spin–orbit coupling rest on a further run, with no atom moved. All the others leave it out.", "The hull is built from a list of measured and predicted phases of these elements, in the same method. Most of those were relaxed by a learned potential and then loosely by DFT, which in a few left the potential's cell as it was.", "In our tests the cohesive energies of 22 transition metals missed by 0.4 eV per atom on average, and a compound carries its elements' errors in proportion.", "The states at the Fermi level are averaged over about 0.1 eV.", "A label such as Ta1 counts that element's sites, in the structure's order.", "The formation energy is relative to bcc Ta, bcc Nb and bcc W."], "values": {"formation_energy_eV_per_atom": -0.009, "energy_above_hull_meV_per_atom": 25, "cohesive_energy_eV_per_atom": 7.4, "band_gap_eV": 0.0, "states_at_fermi_level_per_eV_per_atom": 1.14, "unenhanced_sommerfeld_coefficient_mJ_per_K2_per_mol_of_atoms": 2.68, "density_g_per_cm3": 13.92, "volume_Å3_per_atom": 17.69, "magnetic_order": "none", "formation_energy_with_spin_orbit_eV_per_atom": -0.008, "band_gap_with_spin_orbit_eV": 0.0, "states_at_fermi_level_with_spin_orbit_per_eV_per_atom": 1.16, "dimensions_of_bonding": 3, "is_polar": false, "nearest_neighbours_Å": {"Ta–Ta": 2.82, "Ta–W": 2.82, "Ta–Nb": 2.83, "Nb–Nb": 2.86}, "neighbours": {"Ta1": "8 Nb (4 at 2.86 and 4 at 3.28 Å) and 6 Ta (4 at 2.86 and 2 at 3.29 Å)", "Ta2": "6 Ta (4 at 2.82 and 2 at 3.29 Å), 4 Nb at 2.83 Å and 4 W at 3.28 Å", "Ta3": "6 Ta (2 at 2.82, 2 at 2.86 and 2 at 3.28 Å), 2 W at 2.82 Å and 6 Nb (2 at 2.86 and 4 at 3.23 to 3.35 Å)", "Nb1": "4 Nb at 2.86 Å, 8 Ta (4 at 2.86 and 4 at 3.28 Å) and 2 W at 3.29 Å", "Nb2": "8 Ta (4 at 2.83 to 2.86 and 4 at 3.23 to 3.35 Å), 2 W at 2.83 Å and 4 Nb (2 at 2.86 and 2 at 3.28 Å)", "W": "8 Ta (4 at 2.82 and 4 at 3.28 Å) and 6 Nb (4 at 2.83 and 2 at 3.29 Å)"}, "lowest_mixture_of_other_formulas": [{"formula": "Ta3W", "space_group": "Immm", "share_of_atoms": 0.5, "formation_energy_eV_per_atom": -0.064, "structure_is_from": "Alexandria"}, {"formula": "Ta3Nb13", "space_group": "Amm2", "share_of_atoms": 0.353, "formation_energy_eV_per_atom": -0.003, "structure_is_from": "Alexandria"}, {"formula": "Ta2Nb3", "space_group": "C2/m", "share_of_atoms": 0.147, "formation_energy_eV_per_atom": -0.005, "structure_is_by_analogy": true}], "energy_above_that_mixture_meV_per_atom": 25}, "structure": {"cell": {"a": 6.556, "b": 6.577, "c": 6.566}, "sites": [["Ta", "2a", 0, 0, 0], ["Ta", "2d", 0, 0.5, 0], ["Ta", "4g", 0.25, 0.2552, 0.25], ["Nb", "2b", 0.5, 0, 0], ["Nb", "4g", 0.25, 0.7463, 0.25], ["W", "2c", 0.5, 0.5, 0]], "relaxed_in": "r²SCAN", "before_relaxation": {"source": "a calculated one from the Alexandria database", "space_group": "Pmna", "cell": {"a": 6.583, "b": 6.606, "c": 6.586}, "sites": [["Ta", "2a", 0, 0, 0], ["Ta", "2d", 0, 0.5, 0], ["Ta", "4g", 0.25, 0.2548, 0.25], ["Nb", "2b", 0.5, 0, 0], ["Nb", "4g", 0.25, 0.7468, 0.25], ["W", "2c", 0.5, 0.5, 0]]}}, "notes_on_the_results": {"notes": ["Another structure of this formula, one from Alexandria in space group P4/mmm, lies 7 meV per atom below the crystal. That structure has a formation energy of −0.016 eV per atom and 17.7 Å³ per atom, and is listed with 8 atoms in its primitive cell. On its own mesh of k-points, that structure's gap is zero in r²SCAN.", "No lower state came from starting with parallel or opposed spins."]}, "run_times": {"relaxation_and_ground_state": ["The learned potential PET-MAD, first guess at the structure, which DFT may not use (16 atoms): 12 s on 4 vCPUs (AMD EPYC).", "r²SCAN single point, 2 runs (16 atoms): 33 s (108 k-points, light settings) and 36 s (36 k-points, spin-polarised) on 4 vCPUs (Intel Xeon).", "r²SCAN single point, 19 runs (16 atoms): from 6 s to 42 s (both of those: 108 k-points, spin-polarised, light settings) on 16 vCPUs, summing to 6.1 min.", "r²SCAN relaxation, 2 runs (16 atoms): 23 s (128 k-points, 5 steps) and 28 s (320 k-points, 4 steps) on 16 vCPUs (Intel Xeon).", "r²SCAN single point with band energies (16 atoms, 150 k-points, bands at 158 k-points): 19 s on 16 vCPUs (Intel Xeon).", "r²SCAN single point with density of states (16 atoms, 5×5×5 k-mesh, 10×10×10 k-mesh for the density of states): 19 s on 16 vCPUs (Intel Xeon).", "r²SCAN+SOC single point with density of states (16 atoms, 5×5×5 k-mesh, 10×10×10 k-mesh for the density of states): 2.0 min on 16 vCPUs (Intel Xeon).", "Together these used 2.7 vCPU-hours."]}}